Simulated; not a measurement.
{"formula": "Cs3MoCl6", "space_group": "P-31c", "property": "magnetic ground state among collinear orders", "method": {"name": "r²SCAN+U+rVV10 (U = 2.7 eV on Mo)", "program": "dft", "known_error": "On oxides and halides with a U in our tests, it told rightly whether a magnet has a net moment or is an antiferromagnet in 158 of 184, missed measured ordered moments by 0.3 μB on average, and gave an order to 10 of 11 that really have none. Its competing phases and elements may have used any of our builds. Put on one zero, their energies agreed within 0.13 meV per atom in nine of ten, but about one magnetic run in fifty ended in another state."}, "notes": ["The moments are spins alone, and a site's is that within a sphere whose radius is about 0.4 of its atom's shortest bond. That holds only a third to three quarters of a 4d or 5d ion's spin."], "caution": "Some of these results are doubtful; see the notes after them.", "structure": {"cell": {"a": 8.258, "c": 13.38}, "sites": [["Cs", "2a", 0, 0, 0.25], ["Cs", "4f", "1/3", "2/3", 0.567], ["Mo", "2c", "1/3", "2/3", 0.25], ["Cl", "12i", 0.0919, 0.4175, 0.1424]], "relaxed_in": "r²SCAN+U+rVV10 (U = 2.7 eV on Mo)", "starting_structure": "a guess, made by putting other elements into another crystal's structure, and relaxing or resizing it with learned potentials"}, "values": {"magnetic_order": "ferromagnetic", "kind_of_order_is_decided_in_this_method": false, "net_moment_μB_per_formula_unit": 3.0, "magnetisation_T": 0.088, "site_moments_μB": {"Mo": 2.18}, "list_of_orders": [{"order": "spins opposed in all of the Mo–Mo pairs at 8.22 Å", "energy_meV_per_magnetic_atom": -0.1}, {"order": "spins opposed in 2/3 of the Mo–Mo pairs at 8.22 Å", "energy_meV_per_magnetic_atom": -0.1}, {"order": "spins opposed in half of the Mo–Mo pairs at 8.22 Å", "energy_meV_per_magnetic_atom": 0.0}, {"order": "spins opposed in 1/3 of the Mo–Mo pairs at 8.22 Å", "energy_meV_per_magnetic_atom": 0.0}, {"order": "parallel spins", "energy_meV_per_magnetic_atom": 0}]}, "ground_state": {"method": "r²SCAN+U+rVV10", "program": "dft", "energy_above_hull_meV_per_atom": 56}, "notes_on_the_results": {"notes": ["By their coarse meshes of k-points, the list's energies can be several meV off.", "The magnetic order is undecided, since the lowest states are too close to rank with confidence. One of them has opposed spins and no net moment, and the values are for another. The spins lie 8.2 Å or more apart and hardly couple, so they would be paramagnetic at all but the lowest temperatures.", "No state is clearly lower than this one, of those found from six collinear starts. The list's distances and energies, per Mo, are from rougher runs with fewer k-points, on the structure relaxed from parallel spins. With the full k-points, and relaxed only where that promised a gain, the best other state lies 0.1 meV per Mo lower. That is so slight that parallel spins are shown by convention. The gap depends on the order: in r²SCAN+U+rVV10 and on the same k-points, another state, with opposed spins and no net moment, has a gap that is 0.10 eV wider. The list leaves out the state without moments, which lies at +3038.", "The gap in r²SCAN+U+rVV10 may be too narrow, but a U on Mo or W can also open a gap in a crystal that is really a metal."]}}